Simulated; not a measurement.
{"formula": "AuBiAs", "space_group": "P3m1", "property": "Mössbauer parameters", "of": {"nucleus": "197Au"}, "method": {"name": "r²SCAN", "program": "dft", "known_error": "Those of linear gold(I) were 11 to 38% too small, and those of square-planar gold(III) up to 1.9 mm/s off, most of all where the measured one is near zero."}, "notes": ["Spin–orbit coupling is left out, which can move the gradients at and beside Au and Bi. In our tests it moved some heavy elements' by next to nothing, and Bi's in Bi₂Se₃ by over half.", "The line was fitted to shifts from −1.47 to +2.45 mm/s, so one outside that range may be further off."], "values": {"sites": {"Au": {"isomer_shift_mm_per_s": null, "quadrupole_splitting_mm_per_s": 0.87, "Vzz_1e21_V_per_m2": 8.24, "asymmetry": 0, "Vzz_axis": "along c"}}}, "structure": {"cell": {"a": 4.092, "c": 4.873}, "sites": [["Au", "1a", 0, 0, 0], ["Bi", "1b", "1/3", "2/3", 0.3413], ["As", "1c", "2/3", "1/3", 0.7572]], "relaxed_in": "r²SCAN", "starting_structure": "a calculated one from the Alexandria database"}, "ground_state": {"method": "r²SCAN", "program": "dft", "energy_above_hull_meV_per_atom": 84, "magnetic_order": "none"}, "notes_on_the_results": {"notes": ["The parameters are for atoms at rest. Velocities are for the γ ray of 77.3 keV. The splitting has the sign of eQVzz, for the ground level's tabulated quadrupole moment Q of +547 mb (Stone, IAEA, INDC(NDS)-0833, 2021).", "At Au the isomer shift comes out as +2.99 mm/s.", "By Löwdin's projections in the DFT code, Au's d orbitals hold 9.56 electrons, and dxy + dx²−y² − (dxz + dyz)/2 − dz² is −0.03, with z along the axis of Vzz. These counts move charge from anions to cations, so they compare only between sites with like neighbours, and to about 0.03 electron. A positive imbalance makes Vzz more positive, but uneven p orbitals, which aren't counted, often outweigh it.", "The isomer shift is against a source in Pt, from the density at the nucleus by a straight line that is fitted to the measured shifts of 12 sites. It misses those by nearly a fifth of their range, so the shift isn't given as a value."]}, "run_times": {"this_property": ["r²SCAN single point with electric field gradients (3 atoms, 16,767 k-points): 4.7 min on 4 vCPUs (Intel Xeon).", "r²SCAN single point with electric field gradients on a coarser k-mesh as a check (3 atoms, 6,174 k-points): 71 s on 4 vCPUs (Intel Xeon).", "r²SCAN single point (3 atoms, 3,584 k-points): 27 s on 4 vCPUs (AMD EPYC).", "Together these used 25 vCPU-minutes."]}}